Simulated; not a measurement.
{"formula": "C2H2O4Pb", "space_group": "P2_12_12_1", "property": "orbital make-up of the electronic states", "method": {"name": "r²SCAN+rVV10, with Löwdin's projections of the states", "program": "our DFT code", "known_error": "In our tests on 61 crystals, our DFT code and VASP agreed within 0.05 eV on a centre and 1 point on a share nine times in ten, but another choice of orbitals often changes a share by 10 to 60% of itself, and typically moves a centre by 0.1 eV, or by 0.3 for an early metal's d and 0.7 for a metal's p."}, "notes": ["Our DFT code projects the states on free atoms' orbitals, made orthogonal by Löwdin's method, and our own script averages over energy, so counts and shares are approximate.", "A shell's centre is the mean energy of the middle 80% of its filled states, over all its element's atoms, and its marks are the means around their 10% and 90% points. Its count includes its share of the bonds, so a formally empty shell has one too.", "What a shell has below the lowest energy that is counted, as in the 2s bands of N, O and F, is left out, so its count can be short.", "Energies are from the valence-band top, and states are counted down to −12 eV, or −17 for Pb 6s. A shell may have gaps between its marks, so its centre is a mean and needn't be a level. Weight in a distant band can pull a mark far out, and the centre too.", "The shares of the highest filled and the lowest empty state are means over any states that are degenerate with them. Those within 0.3 eV can differ, since a flatter band nearby can outweigh that state.", "The rest of the states lies in shells that aren't named, such as most elements' outer s, or in no orbital, as between the atoms.", "These states are calculated without spin–orbit coupling, which would split Pb 6p.", "The remaining notes are on the crystal's structure and ground state.", "The gap in r²SCAN+rVV10 is typically 20 to 30% too narrow, by our tests.", "With spin–orbit coupling a gap in r²SCAN+rVV10 is usually too narrow, so it needn't be nearer the real one than the gap without."], "structure": {"cell": {"a": 6.413, "b": 7.418, "c": 8.629}, "sites": [["Pb", "4a", 0.07, 0.2355, 0.3336], ["H", "4a", -0.0238, 0.0161, 0.7852], ["H", "4a", 0.2479, 0.8092, 0.4866], ["C", "4a", 0.0687, 0.1009, 0.7065], ["C", "4a", 0.2528, 0.6603, 0.4879], ["O", "4a", 0.019, 0.7325, 0.8578], ["O", "4a", 0.1494, 0.579, 0.3864], ["O", "4a", 0.1397, 0.4137, 0.0924], ["O", "4a", 0.243, 0.944, 0.1859]], "relaxed_in": "r²SCAN+rVV10", "starting_structure": "a measured one from the Crystallography Open Database"}, "values": {"filled_shells": {"Pb 6s": {"electrons_per_atom": 1.9, "centre_eV": -5.29, "lower_mark_eV": -8.7, "upper_mark_eV": -0.6}, "Pb 6p": {"electrons_per_atom": 0.9, "centre_eV": -4.07, "lower_mark_eV": -8.2, "upper_mark_eV": -1.4}, "H 1s": {"electrons_per_atom": 0.8, "centre_eV": -6.08, "lower_mark_eV": -9.7, "upper_mark_eV": -1.0}, "C 2p": {"electrons_per_atom": 2.0, "centre_eV": -6.44, "lower_mark_eV": -9.5, "upper_mark_eV": -4.3}, "O 2p": {"electrons_per_atom": 4.7, "centre_eV": -3.62, "lower_mark_eV": -7.7, "upper_mark_eV": -1.1}}, "shares_within_0.3_eV_of_the_valence_band_top_percent": {"O 2p": 68, "Pb 6s": 21, "H 1s": 6, "Pb 6p": 2, "C 2p": 1, "the rest": 2}, "shares_within_0.3_eV_of_the_conduction_band_bottom_percent": {"C 2p": 47, "O 2p": 31, "Pb 6p": 14, "H 1s": 1, "the rest": 8}, "shares_of_the_highest_filled_state_percent": {"O 2p": 68, "Pb 6s": 20, "H 1s": 8, "C 2p": 1, "Pb 6p": 1, "the rest": 2}, "shares_of_the_lowest_empty_state_percent": {"C 2p": 49, "O 2p": 33, "Pb 6p": 11, "the rest": 7}}, "ground_state": {"method": "r²SCAN+rVV10", "program": "our DFT code", "energy_above_hull_meV_per_atom": 133, "magnetic_order": "none"}, "run_times": {"this_property": ["Our DFT code, r²SCAN+rVV10 single point with density of states (36 atoms, 48 k-points, 504-point k-mesh for the density of states): 1.9 min on 16 vCPUs (AMD EPYC)."]}}